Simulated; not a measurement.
{"formula": "YSi", "space_group": "Cmcm", "property": "relaxed structure and ground state", "method": {"name": "PBE", "program": "VASP 6.6.1", "in_general": "The crystal is relaxed with density functional theory in VASP, a plane-wave PAW code, using PBE, a GGA functional, with spin. DFT starts from a learned potential's guess (PET-MAD or PET-OMat) where that lies near the starting structure, and from the starting structure too where the guess goes far. A few collinear magnetic orders are tried wherever a moment survives, and the relaxation keeps the starting symmetry unless such an order lowers it. All this is at 0 K, for perfectly ordered crystals, without zero-point energy, spin–orbit coupling, a Hubbard U or long-range dispersion forces. VASP gives the energies, forces and stresses, and our own optimiser moves the atoms and the cell, with the stress corrected for the finite cutoff."}, "values": {"volume_Å3_per_atom": 21.69, "density_g_per_cm3": 4.48, "formation_energy_eV_per_atom": -0.863, "band_gap_eV": 0.0, "magnetic_order": "none"}, "structure": {"cell": {"a": 4.28, "b": 10.563, "c": 3.839}, "sites": [["Y", "4c", 0, 0.1407, 0.25], ["Si", "4c", 0, 0.424, 0.25]], "relaxed_in": "PBE", "starting_structure": "a calculated one from the Materials Project", "before_relaxation": {"space_group": "Cmcm", "cell": {"a": 4.287, "b": 10.568, "c": 3.834}, "sites": [["Y", "4c", 0, 0.1406, 0.25], ["Si", "4c", 0, 0.4245, 0.25]]}}, "notes_on_the_results": {"notes": ["Relaxed YSi: space group Cmcm, 4 atoms in the primitive cell, 21.69 Å³ per atom, 4.48 g/cm³", "Neighbours: Y has 7 Si (4 at 2.95, 1 at 2.99 and 2 at 3.13 Å) and 6 Y (2 at 3.54 and 4 at 3.69 Å). Si has 2 Si at 2.50 Å (100° apart) and 7 Y (4 at 2.95, 1 at 2.99 and 2 at 3.13 Å).", "Formation energy: −0.863 eV per atom, from hcp Y (space group P6_3/mmc) and Si (space group Fd-3m).", "Magnetism: no moments. No lower state came from starting with parallel spins.", "Band gap (PBE): none, so it is a metal. The density of states at the Fermi level, averaged over about 0.1 eV, is 0.53 per eV per atom."]}, "run_times": {"this_calculation": ["VASP, PBE single point, 3 runs (4 atoms, light settings): from 10 s (256 k-points) to 34 s (256 k-points, spin-polarised) on 16 vCPUs, summing to 58 s.", "The learned potential PET-OMat, finite-difference Hessian to precondition DFT's relaxation, 2 runs (4 atoms): 10 to 13 s each on 4 vCPUs (AMD EPYC).", "VASP, PBE relaxation, 2 runs (4 atoms): 30 s (216 k-points, 2 steps) and 1.7 min (1,280 k-points, 3 steps) on 16 vCPUs (AMD EPYC).", "VASP, PBE single point with band energies (4 atoms, 480 k-points, bands at 238 k-points): 40 s on 16 vCPUs (AMD EPYC).", "Together these used 63 vCPU-minutes."]}}